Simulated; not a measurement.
{"formula": "Zr4AgZn", "space_group": "P4/mmm", "property": "Bader charges", "method": {"name": "r²SCAN, with Bader's analysis of the density", "program": "our DFT code", "known_error": "In our tests on over 100 crystals, our DFT code's and VASP's mean charges of an element differed by 0.01 e in the median, and by about 0.3 e at most, in perchlorates, where our DFT code's match a calculation with all the electrons."}, "notes": ["A Bader charge is not an oxidation state: in a salt it's usually smaller, and in an alloy it also counts how the atoms share the space.", "Our own script averages the atoms' charges, and gives any maximum of the density on a bond between two like atoms of a non-metal or metalloid to those atoms.", "Electrons between the atoms, as in an electride, count as an atom's unless the density has a maximum there."], "caution": "Some of these results are doubtful; see the notes after them.", "values": {"mean_charges_e": {"Zr": null, "Ag": -1.2, "Zn": -1.21}, "mean_basin_volumes_Å3": {"Zr": 19.1, "Ag": 24.5, "Zn": 21.2}, "electrons_outside_the_atoms_per_formula_unit": null}, "structure": {"cell": {"a": 3.276, "c": 11.637}, "sites": [["Zr", "2g", 0, 0, 0.3491], ["Zr", "2h", 0.5, 0.5, 0.1679], ["Ag", "1a", 0, 0, 0], ["Zn", "1d", 0.5, 0.5, 0.5]], "relaxed_in": "r²SCAN", "starting_structure": "a calculated one from the Alexandria database"}, "ground_state": {"method": "r²SCAN", "program": "our DFT code", "energy_above_hull_meV_per_atom": 5, "magnetic_order": "none"}, "notes_on_the_results": {"notes": ["The density has maxima away from the nuclei, whose 0.51 electrons per formula unit belong to no atom.", "Some are so faint that a small change of the density could remove them. Zr has +0.73 e with them and about +0.60 without, so its charge is not settled.", "The basins leave out 2% of the cell, where the density is under 0.001 electrons per bohr³ or belongs to no atom."]}, "run_times": {"this_property": ["Our DFT code, r²SCAN single point with Bader charges (6 atoms, 726 k-points): 32 s on 4 vCPUs (AMD EPYC)."]}}